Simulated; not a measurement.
{"formula": "RbMnCl3·2H2O", "space_group": "P-1", "property": "band gap", "method": {"name": "HSE06, without phonons or spin–orbit coupling", "program": "dft"}, "notes": ["Whether the gap is direct is judged in the zone of the magnetic cell, which is twice as large as the crystal's primitive cell and folds its bands.", "Excitations within a partly filled d shell can absorb light far below this gap.", "The remaining notes are on the crystal's structure and ground state.", "r²SCAN+U can choose the wrong magnetic order, or give one to a crystal that really has none."], "caution": "The crystal's structure or ground state is in some doubt; see the notes after the results.", "structure": {"cell": {"a": 6.57, "b": 7.039, "c": 8.996, "alpha": 91.42, "beta": 108.14, "gamma": 113.24}, "sites": [["Rb", "2i", 0.235, 0.4219, 0.1791], ["Mn", "2i", 0.0054, 0.1689, 0.6707], ["O", "2i", 0.2232, 0.032, 0.8222], ["O", "2i", 0.2274, 0.7194, 0.4944], ["H", "2i", 0.2438, 0.0172, 0.9328], ["H", "2i", 0.2141, 0.6686, 0.5926], ["H", "2i", 0.3632, 0.0333, 0.8059], ["H", "2i", 0.3941, 0.7727, 0.5078], ["Cl", "2i", 0.2614, 0.2075, 0.5022], ["Cl", "2i", 0.2481, 0.5354, 0.818], ["Cl", "2i", 0.2533, 0.9204, 0.1616]], "relaxed_in": "r²SCAN+U (U = 1.7 eV on Mn)", "starting_structure": "a calculated one from the Alexandria database"}, "values": {"band_gap_eV": 5.28, "gap_type": "indirect, but nearly direct", "least_direct_gap_eV": 5.29, "sizes_of_the_largest_moments_within_atomic_spheres_μB": {"Mn": 4.28}}, "ground_state": {"method": "r²SCAN+U", "program": "dft", "energy_above_hull_meV_per_atom": 0, "band_gap_eV": 4.56, "magnetic_order": "antiferromagnetic"}, "notes_on_the_results": {"notes": ["The remaining notes are on the crystal's structure and ground state.", "The crystal's relaxation moved far from the starting structure."], "on_the_method": {"known_error": "We have no test on such salts of divalent manganese, and in our tests on ten ionic halides without moments, to which it gave 4 to 6 eV, HSE06 was 1.1 to 2.6 eV narrower than the measured band gap."}}, "run_times": {"this_property": ["HSE06 single point with band energies (44 atoms, 12 k-points, bands at 6 k-points, spin-polarised): 1.7 min on 32 vCPUs (Intel Xeon)."]}}